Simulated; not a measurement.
{"formula": "CsBaScBr6", "space_group": "P-31c", "property": "Bader charges", "method": {"name": "r²SCAN+rVV10, with Bader's analysis of the density", "program": "our DFT code", "known_error": "In our tests on over 100 crystals, our DFT code's and VASP's mean charges of an element differed by 0.01 e in the median, and by about 0.3 e at most, in perchlorates, where our DFT code's match a calculation with all the electrons."}, "notes": ["A Bader charge is not an oxidation state: in a salt it's usually smaller, and in an alloy it also counts how the atoms share the space.", "Our own script averages the atoms' charges, and gives any maximum of the density on a bond between two like atoms of a non-metal or metalloid to those atoms.", "The remaining notes are on the crystal's structure and ground state.", "The gap of a halide in r²SCAN+rVV10 is typically 25 to 35% too narrow, by our tests."], "structure": {"cell": {"a": 7.881, "c": 13.711}, "sites": [["Cs", "2b", 0, 0, 0], ["Ba", "2c", "1/3", "2/3", 0.25], ["Sc", "2d", "2/3", "1/3", 0.25], ["Br", "12i", 0.0517, 0.4042, 0.6355]], "relaxed_in": "r²SCAN+rVV10", "starting_structure": "a calculated one from the Alexandria database"}, "values": {"mean_charges_e": {"Cs": 0.87, "Ba": 1.58, "Sc": 1.94, "Br": -0.73}, "mean_basin_volumes_Å3": {"Cs": 40.0, "Ba": 29.3, "Sc": 10.4, "Br": 43.7}}, "ground_state": {"method": "r²SCAN+rVV10", "program": "our DFT code", "energy_above_hull_meV_per_atom": 100, "magnetic_order": "none"}, "notes_on_the_results": {"notes": ["The basins leave out 7% of the cell, where the density is under 0.001 electrons per bohr³."]}, "run_times": {"this_property": ["Our DFT code, r²SCAN+rVV10 single point with Bader charges (18 atoms, 75 k-points): 13 s on 16 vCPUs (Intel Xeon)."]}}